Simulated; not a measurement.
{"formula": "Zr6AuSb2", "space_group": "P-62m", "property": "Mössbauer parameters", "of": {"nucleus": "197Au"}, "method": {"name": "r²SCAN", "program": "dft", "known_error": "Those of linear gold(I) were 11 to 38% too small, and those of square-planar gold(III) up to 1.9 mm/s off, most of all where the measured one is near zero."}, "notes": ["Spin–orbit coupling is left out, which can move the gradients at and beside Au and Sb. In our tests it moved some heavy elements' by next to nothing, and Bi's in Bi₂Se₃ by over half.", "The line was fitted to shifts from −1.47 to +2.45 mm/s, so one outside that range may be further off."], "values": {"sites": {"Au": {"isomer_shift_mm_per_s": null, "quadrupole_splitting_mm_per_s": 1.17, "Vzz_1e21_V_per_m2": 11.0, "asymmetry": 0, "Vzz_axis": "along c"}}}, "structure": {"cell": {"a": 7.812, "c": 3.8}, "sites": [["Zr", "3f", 0.407, 0, 0], ["Zr", "3g", 0.7464, 0, 0.5], ["Au", "1a", 0, 0, 0], ["Sb", "2d", "1/3", "2/3", 0.5]], "relaxed_in": "r²SCAN", "starting_structure": "a calculated one from the Alexandria database"}, "ground_state": {"method": "r²SCAN", "program": "dft", "energy_above_hull_meV_per_atom": 0, "magnetic_order": "none"}, "notes_on_the_results": {"notes": ["The parameters are for atoms at rest. Velocities are for the γ ray of 77.3 keV. The splitting has the sign of eQVzz, for the ground level's tabulated quadrupole moment Q of +547 mb (Stone, IAEA, INDC(NDS)-0833, 2021).", "At Au the isomer shift comes out as +7.42 mm/s.", "By Löwdin's projections in the DFT code, Au's d orbitals hold 9.36 electrons, and dxy + dx²−y² − (dxz + dyz)/2 − dz² is +0.04, with z along the axis of Vzz. These counts move charge from anions to cations, so they compare only between sites with like neighbours, and to about 0.03 electron. A positive imbalance makes Vzz more positive, but uneven p orbitals, which aren't counted, often outweigh it.", "The isomer shift is against a source in Pt, from the density at the nucleus by a straight line that is fitted to the measured shifts of 12 sites. It misses those by nearly a fifth of their range, so the shift isn't given as a value."]}, "run_times": {"this_property": ["r²SCAN single point with electric field gradients (9 atoms, 2,662 k-points): 2.2 min on 4 vCPUs (Intel Xeon).", "r²SCAN single point with electric field gradients on a coarser k-mesh as a check (9 atoms, 1,088 k-points): 65 s on 4 vCPUs (Intel Xeon).", "r²SCAN single point (9 atoms, 637 k-points): 43 s on 4 vCPUs (AMD EPYC).", "Together these used 16 vCPU-minutes."]}}